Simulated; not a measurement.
{"material": "Ga(010) on SiC(110) (zinc blende structure)", "family": "metal films on covalent crystals", "design": {"metal": "Ga(010)", "substrate": "SiC(110)"}, "interface": "Ga(010) on SiC(110) (zinc blende structure)", "metal_structure": "α-gallium", "model": "A clean film on a clean face, at 0 K. It is strained to a common cell with at least six of its atoms to a layer, and never to a smaller one or a multiple of that, even where the two lattices match, so it usually meets the face at many different sites. The work of adhesion is the work to part them, or twice the metal's surface energy if that is less. The contact angle follows from it by the Young–Dupré equation.", "method": "r²SCAN+rVV10 with PAW at 450 eV, in the DFT code. The learned potential PET-MAD searched for the face's reconstruction and the film's placing, and DFT relaxed the lowest that it found, with the ceramic's lower half held and the film's outer layers rigid. There is no dipole correction. Each material's crystal and surface energy, and an insulator's band edges, were calculated once beforehand, and aren't among this design's timed runs.", "check_against_measurements": {"summary": "This method failed its check. The work of adhesion was compared with published wetting, mostly read at second hand. Nearly all is of liquid drops, whose works were divided by 0.78, the median ratio of the liquids' measured tensions to the calculated surface energies. On 27 pairs, changes were 0.65 J/m² off, where 0.45 was allowed and predicting none gives 0.61, and the values were 0.7 J/m² too high on average, perhaps because the measured faces were oxidised. Changes of metal on one crystal were 0.44 off, against 0.70, and changes of crystal 0.92, against 0.36. The angle was not scored, and the height and the barrier are unchecked. Only six of the listed crystals were compared, and no film of Sb, Bi or a compound.", "properties": {}}, "warnings": ["A barrier below about 1 eV may be no barrier at all, since r²SCAN's Fermi level stops near its own conduction edge, which lies up to 0.8 eV below HSE06's."], "caution": "Some of these results are doubtful; see the notes after them.", "work_of_adhesion_J_per_m2": 2.6, "work_to_part_J_per_m2": 2.6, "work_to_part_before_sides_relax_J_per_m2": 3.65, "work_to_part_by_PET_MAD_J_per_m2": 2.13, "given_back_as_sides_relax_J_per_m2": {"film": 0.31, "ceramic": 0.74}, "contact_angle_degrees": 15, "metal_surface_energy_J_per_m2": 1.32, "ceramic_surface_energy_mean_of_both_faces_J_per_m2": 3.4, "first_layer_above_highest_ceramic_atom_angstrom": 1.8, "first_layer_to_nearest_ceramic_atom": {"Ga–C": {"least_angstrom": 2.01, "mean_angstrom": 2.34, "film_atoms": 8, "film_atoms_near_the_least": 6, "near_means_within_angstrom": 0.35}, "Ga–Si": {"least_angstrom": 2.42, "mean_angstrom": 2.69, "film_atoms": 8, "film_atoms_near_the_least": 5, "near_means_within_angstrom": 0.35}}, "in_the_top_angstrom_of_a_cell_of_the_bare_face": "1 C and 1 Si", "area_angstrom2": 80.3, "film_principal_strains": [0.0314, -0.0279], "angle_as_laid_between_film_shortest_in_plane_bond_and_face_shortest_repeat_degrees": 12.3, "k_mesh": [4, 2, 1], "electron_barrier_with_HSE06_edges_eV": 0.63, "ceramic_HSE06_gap_on_its_mesh_eV": 2.22, "barrier_range_over_the_middle_atoms_eV": 0.32, "barrier_definition": "The bulk's HSE06 conduction edge, lined up on the electrostatic potential at the slab's middle atoms, less the slab's r²SCAN+rVV10 Fermi level. The range is the span of those atoms' line-ups. That span is between single sites of a thin, relaxed slab, and isn't the mean's error. In 173 test designs the innermost atoms alone moved the mean by at most about 0.25 eV.", "bulk_HSE06_and_r2SCAN_edges_seconds_on_16_CPUs": 9, "crystals": ["Ga is indexed in Cmce, with a = 4.461 Å, b = 7.564 Å, c = 4.491 Å, as DFT relaxed it."], "structure_relaxed_by_PET_MAD": {"cell_angstrom": [[6.154, 0.0, 0.0], [0.0, 13.055, 0.0], [0.0, 0.0, 29.677]], "elements": ["C", "C", "C", "C", "C", "C", "Si", "Si", "Si", "Si", "Si", "Si", "C", "C", "C", "C", "C", "C", "Si", "Si", "Si", "Si", "Si", "Si", "C", "C", "C", "C", "C", "C", "Si", "Si", "Si", "Si", "Si", "Si", "C", "C", "C", "C", "C", "C", "Si", "Si", "Si", "Si", "Si", "Si", "C", "C", "C", "C", "C", "C", "Si", "Si", "Si", "Si", "Si", "Si", "C", "C", "C", "C", "C", "C", "Si", "Si", "Si", "Si", "Si", "Si", "Ga", "Ga", "Ga", "Ga", "Ga", "Ga", "Ga", "Ga", "Ga", "Ga", "Ga", "Ga", "Ga", "Ga", "Ga", "Ga", "Ga", "Ga", "Ga", "Ga", "Ga", "Ga", "Ga", "Ga", "Ga", "Ga", "Ga", "Ga", "Ga", "Ga", "Ga", "Ga", "Ga", "Ga", "Ga", "Ga", "Ga", "Ga", "Ga", "Ga", "Ga", "Ga", "Ga", "Ga", "Ga", "Ga", "Ga", "Ga"], "positions_angstrom": [[1.545, 3.303, 5.5], [1.545, 7.654, 5.5], [1.545, 12.006, 5.5], [4.622, 3.303, 5.5], [4.622, 7.654, 5.5], [4.622, 12.006, 5.5], [0.007, 12.856, 5.724], [0.007, 4.153, 5.724], [0.007, 8.504, 5.724], [3.084, 12.856, 5.724], [3.084, 4.153, 5.724], [3.084, 8.504, 5.724], [0.004, 1.123, 7.006], [0.004, 5.474, 7.006], [0.004, 9.826, 7.006], [3.081, 1.123, 7.006], [3.081, 5.474, 7.006], [3.081, 9.826, 7.006], [1.542, 2.186, 6.974], [1.542, 6.537, 6.974], [1.542, 10.889, 6.974], [4.62, 2.186, 6.974], [4.62, 6.537, 6.974], [4.62, 10.889, 6.974], [1.538, 3.264, 8.569], [1.538, 7.615, 8.569], [1.538, 11.967, 8.569], [4.616, 3.264, 8.569], [4.616, 7.615, 8.569], [4.616, 11.967, 8.569], [0.0, 0.0, 8.569], [0.0, 4.352, 8.569], [0.0, 8.703, 8.569], [3.077, 0.0, 8.569], [3.077, 4.352, 8.569], [3.077, 8.703, 8.569], [0.002, 1.095, 10.079], [-0.003, 5.452, 10.102], [-0.0, 9.781, 10.127], [3.084, 1.082, 10.101], [3.078, 5.45, 10.088], [3.075, 9.786, 10.136], [1.543, 2.162, 10.08], [1.538, 6.538, 10.12], [1.54, 10.876, 10.1], [4.617, 2.162, 10.084], [4.609, 6.541, 10.112], [4.62, 10.876, 10.115], [1.54, 3.251, 11.599], [1.52, 7.611, 11.718], [1.547, 12.012, 11.607], [4.622, 3.232, 11.617], [4.585, 7.624, 11.695], [4.646, 11.997, 11.658], [0.022, 0.041, 11.626], [-0.009, 4.321, 11.615], [-0.016, 8.691, 11.697], [3.104, 0.009, 11.663], [3.08, 4.318, 11.588], [3.057, 8.729, 11.734], [0.076, 1.111, 13.186], [-0.071, 5.353, 13.156], [-0.006, 9.824, 13.191], [3.135, 1.096, 13.186], [3.033, 5.357, 13.113], [3.053, 9.946, 13.238], [1.624, 2.18, 13.136], [1.485, 6.379, 13.168], [1.484, 10.949, 13.122], [4.684, 2.163, 13.18], [4.568, 6.418, 13.146], [4.644, 10.916, 13.192], [5.523, 4.085, 14.729], [9.09, 13.632, 15.141], [6.435, 9.12, 15.066], [8.034, 7.001, 15.473], [4.473, 7.316, 15.394], [8.832, 3.96, 14.581], [6.438, 12.714, 14.6], [9.022, 9.374, 15.178], [4.75, 1.655, 16.567], [7.942, 11.403, 16.475], [4.722, 9.534, 16.97], [7.225, 4.734, 16.538], [10.002, 5.137, 16.6], [7.266, 14.867, 16.487], [10.739, 11.918, 16.2], [6.317, 7.315, 17.31], [4.581, 5.466, 18.97], [7.658, 2.203, 18.97], [4.581, 11.994, 18.97], [7.658, 8.73, 18.97], [7.135, 4.912, 18.97], [10.212, 14.703, 18.97], [7.135, 11.439, 18.97], [10.212, 8.175, 18.97], [9.196, 3.835, 20.395], [6.119, 13.626, 20.395], [9.196, 10.362, 20.395], [6.119, 7.098, 20.395], [5.596, 3.28, 20.395], [8.673, 13.071, 20.395], [5.596, 9.807, 20.395], [8.673, 6.543, 20.395], [6.119, 3.835, 22.752], [9.196, 13.626, 22.752], [6.119, 10.362, 22.752], [9.196, 7.098, 22.752], [5.596, 6.543, 22.752], [8.673, 3.28, 22.752], [5.596, 13.071, 22.752], [8.673, 9.807, 22.752], [4.581, 2.203, 24.177], [7.658, 11.994, 24.177], [4.581, 8.73, 24.177], [7.658, 5.466, 24.177], [10.212, 4.912, 24.177], [7.135, 14.703, 24.177], [10.212, 11.439, 24.177], [7.135, 8.175, 24.177]]}, "structure_relaxed_by_DFT": {"cell_angstrom": [[6.154, 0.0, 0.0], [0.0, 13.055, 0.0], [0.0, 0.0, 29.677]], "elements": ["C", "C", "C", "C", "C", "C", "Si", "Si", "Si", "Si", "Si", "Si", "C", "C", "C", "C", "C", "C", "Si", "Si", "Si", "Si", "Si", "Si", "C", "C", "C", "C", "C", "C", "Si", "Si", "Si", "Si", "Si", "Si", "C", "C", "C", "C", "C", "C", "Si", "Si", "Si", "Si", "Si", "Si", "C", "C", "C", "C", "C", "C", "Si", "Si", "Si", "Si", "Si", "Si", "C", "C", "C", "C", "C", "C", "Si", "Si", "Si", "Si", "Si", "Si", "Ga", "Ga", "Ga", "Ga", "Ga", "Ga", "Ga", "Ga", "Ga", "Ga", "Ga", "Ga", "Ga", "Ga", "Ga", "Ga", "Ga", "Ga", "Ga", "Ga", "Ga", "Ga", "Ga", "Ga", "Ga", "Ga", "Ga", "Ga", "Ga", "Ga", "Ga", "Ga", "Ga", "Ga", "Ga", "Ga", "Ga", "Ga", "Ga", "Ga", "Ga", "Ga", "Ga", "Ga", "Ga", "Ga", "Ga", "Ga"], "positions_angstrom": [[1.545, 3.303, 5.5], [1.545, 7.654, 5.5], [1.545, 12.006, 5.5], [4.622, 3.303, 5.5], [4.622, 7.654, 5.5], [4.622, 12.006, 5.5], [0.007, 12.856, 5.724], [0.007, 4.153, 5.724], [0.007, 8.504, 5.724], [3.084, 12.856, 5.724], [3.084, 4.153, 5.724], [3.084, 8.504, 5.724], [0.004, 1.123, 7.006], [0.004, 5.474, 7.006], [0.004, 9.826, 7.006], [3.081, 1.123, 7.006], [3.081, 5.474, 7.006], [3.081, 9.826, 7.006], [1.542, 2.186, 6.974], [1.542, 6.537, 6.974], [1.542, 10.889, 6.974], [4.62, 2.186, 6.974], [4.62, 6.537, 6.974], [4.62, 10.889, 6.974], [1.538, 3.264, 8.569], [1.538, 7.615, 8.569], [1.538, 11.967, 8.569], [4.616, 3.264, 8.569], [4.616, 7.615, 8.569], [4.616, 11.967, 8.569], [0.0, 0.0, 8.569], [0.0, 4.352, 8.569], [0.0, 8.703, 8.569], [3.077, 0.0, 8.569], [3.077, 4.352, 8.569], [3.077, 8.703, 8.569], [0.003, 1.1, 10.075], [-0.004, 5.463, 10.094], [0.001, 9.791, 10.125], [3.086, 1.09, 10.094], [3.08, 5.464, 10.076], [3.074, 9.792, 10.136], [1.545, 2.17, 10.075], [1.534, 6.545, 10.119], [1.542, 10.886, 10.102], [4.619, 2.172, 10.08], [4.608, 6.553, 10.112], [4.621, 10.887, 10.126], [1.549, 3.276, 11.568], [1.506, 7.604, 11.713], [1.553, 12.025, 11.606], [4.628, 3.245, 11.595], [4.582, 7.628, 11.692], [4.648, 12.005, 11.675], [0.03, 0.048, 11.626], [-0.007, 4.329, 11.603], [-0.023, 8.698, 11.695], [3.113, 0.02, 11.66], [3.09, 4.333, 11.57], [3.038, 8.716, 11.726], [0.113, 1.155, 13.155], [-0.07, 5.336, 13.156], [-0.022, 9.847, 13.186], [3.165, 1.128, 13.169], [3.04, 5.365, 13.089], [3.015, 9.916, 13.217], [1.658, 2.22, 13.106], [1.486, 6.374, 13.189], [1.473, 10.958, 13.122], [4.71, 2.193, 13.171], [4.577, 6.424, 13.16], [4.596, 10.898, 13.213], [5.532, 4.055, 14.737], [9.106, 13.554, 15.087], [6.353, 9.067, 15.028], [7.989, 7.003, 15.512], [4.434, 7.335, 15.395], [8.914, 3.976, 14.563], [6.59, 12.928, 14.689], [8.98, 9.326, 15.149], [4.888, 1.142, 16.648], [7.907, 11.301, 16.458], [4.712, 9.598, 16.98], [7.265, 4.68, 16.518], [10.089, 5.127, 16.575], [7.401, 14.99, 16.416], [10.729, 11.732, 15.68], [6.272, 7.263, 17.332], [4.548, 5.5, 18.932], [7.626, 2.236, 18.932], [4.548, 12.028, 18.932], [7.626, 8.764, 18.932], [7.102, 4.945, 18.932], [10.179, 14.736, 18.932], [7.102, 11.472, 18.932], [10.179, 8.209, 18.932], [9.164, 3.868, 20.357], [6.087, 13.659, 20.357], [9.164, 10.396, 20.357], [6.087, 7.132, 20.357], [5.564, 3.313, 20.357], [8.641, 13.104, 20.357], [5.564, 9.841, 20.357], [8.641, 6.577, 20.357], [6.087, 3.868, 22.714], [9.164, 13.659, 22.714], [6.087, 10.396, 22.714], [9.164, 7.132, 22.714], [5.564, 6.577, 22.714], [8.641, 3.313, 22.714], [5.564, 13.104, 22.714], [8.641, 9.841, 22.714], [4.548, 2.236, 24.138], [7.626, 12.028, 24.138], [4.548, 8.764, 24.138], [7.626, 5.5, 24.138], [10.179, 4.945, 24.138], [7.102, 14.736, 24.138], [10.179, 11.472, 24.138], [7.102, 8.209, 24.138]]}, "notes_on_the_results": {"warnings": ["The first layer's atoms have moved sideways against one another by 1.0 Å in rms, so that layer has turned or rearranged under the rest of the film, and the results are for that structure. In PET-MAD this placing takes 2.13 J/m² to part, against a median of 2.10 for all 16.", "Ga(010) is a costly face of α-Ga (1.32 J/m², against 0.75 for (100) by the same method), so it overstates how strongly gallium can hold."]}, "run_times": ["search of a film's placings with PET-MAD (120 atoms): 127 s on 16 vCPUs (AMD EPYC).", "r²SCAN+rVV10 relaxation of a slab, 5 runs (48 to 120 atoms): 62 to 482 s each on 16 vCPUs (AMD EPYC, Intel Xeon).", "r²SCAN+rVV10 levels of a slab (120 atoms): 53 s on 16 vCPUs (AMD EPYC)."]}